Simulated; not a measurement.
{"formula": "Zr6Cu5Zn", "space_group": "Immm", "property": "orbital make-up of the electronic states", "method": {"name": "r²SCAN, with Löwdin's projections of the states", "program": "our DFT code", "known_error": "In our tests on 61 crystals, our DFT code and VASP agreed within 0.05 eV on a centre and 1 point on a share nine times in ten, but another choice of orbitals often changes a share by 10 to 60% of itself, and typically moves a centre by 0.1 eV, or by 0.3 for an early metal's d and 0.7 for a metal's p."}, "notes": ["Our DFT code projects the states on free atoms' orbitals, made orthogonal by Löwdin's method, and our own script averages over energy, so counts and shares are approximate.", "A shell's centre is the mean energy of the middle 80% of its filled states, over all its element's atoms, and its marks are the means around their 10% and 90% points. Its count includes its share of the bonds, so a formally empty shell has one too.", "In our tests against measurement (in arXiv:1505.05245 and arXiv:2007.11150), r²SCAN put the d states of Zn and Cd 1.6 to 3.2 eV too high.", "Energies are from the Fermi level, and states are counted down to −12 eV, or −17 for Zr 4d and Zn 3d. A shell may have gaps between its marks, so its centre is a mean and needn't be a level. Weight in a distant band can pull a mark far out, and the centre too.", "Densities of states are of both spins, and are converged to about 5%, except beside narrow peaks and in dips. Those at the Fermi level are averaged over about 0.1 eV, so beside a steep edge they take in its tail.", "The rest of the states lies in shells that aren't named, such as most elements' outer s, or in no orbital, as between the atoms. Most metals' empty p shells aren't projected on, so their neighbours' counts and shares take in part of that weight.", "The remaining notes are on the crystal's structure and ground state.", "r²SCAN can give a metal moments that are too large, or that the real one lacks, and can choose the wrong order."], "values": {"filled_shells": {"Zr 4d": {"electrons_per_atom": 3.3, "centre_eV": -2.0, "lower_mark_eV": -4.4, "upper_mark_eV": -0.4}, "Cu 3d": {"electrons_per_atom": 9.6, "centre_eV": -3.37, "lower_mark_eV": -4.0, "upper_mark_eV": -2.5}, "Zn 3d": {"electrons_per_atom": 9.9, "centre_eV": -7.4, "lower_mark_eV": -7.4, "upper_mark_eV": -7.4}}, "states_at_the_fermi_level_per_eV_per_atom": 0.53, "mean_states_per_eV_per_atom_in_ranges_from_the_fermi_level": {"−1.5 to 0 eV": 0.79, "−0.3 to 0 eV": 0.58, "0 to 0.3 eV": 0.73, "0 to 1.5 eV": 0.76}, "shares_at_the_fermi_level_percent": {"Zr 4d": 67, "Cu 3d": 8, "the rest": 25}, "states_at_the_fermi_level_per_eV_per_atom_of_its_element": {"Zr 4d": 0.7, "Cu 3d": 0.098, "Zn 3d": 0.013}}, "structure": {"cell": {"a": 4.629, "b": 6.545, "c": 13.905}, "sites": [["Zr", "4g", 0, 0.2451, 0], ["Zr", "8l", 0, 0.2522, 0.3306], ["Cu", "2b", 0, 0.5, 0.5], ["Cu", "4i", 0, 0, 0.1645], ["Cu", "4j", 0.5, 0, 0.3389], ["Zn", "2c", 0.5, 0.5, 0]], "relaxed_in": "r²SCAN", "starting_structure": "a calculated one from the Alexandria database"}, "ground_state": {"method": "r²SCAN", "program": "our DFT code", "energy_above_hull_meV_per_atom": 49, "magnetic_order": "ferromagnetic"}, "notes_on_the_results": {"notes": ["Within 1.5 eV of the Fermi level the density of states, per eV and atom and averaged over about 0.1 eV, is highest (1.15) at +0.40 eV. It stays above half of that from +0.08 to +0.72 eV. Within 1.5 eV of the Fermi level it is lowest (0.48) at +0.85 eV."]}, "run_times": {"this_property": ["Our DFT code, r²SCAN single point with density of states (12 atoms, 8×8×8 k-mesh, 15×15×15 k-mesh for the density of states, spin-polarised): 4.3 min on 16 vCPUs (Intel Xeon)."]}}